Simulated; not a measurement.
{"formula": "V2WMn", "space_group": "P4/mmm", "property": "magnetic ordering temperature, exchange couplings and magnons", "method": {"name": "r²SCAN linear response, with a classical Monte Carlo", "program": "The DFT code and UppASD 6.0.2"}, "notes": ["The spins are turned slightly, with all the electrons free to relax, and the energy is mapped on E = −Σ J e·e over pairs of unit vectors, so a positive J favours parallel spins.", "The Curie–Weiss temperature is much rougher than an ordering temperature, and can have the wrong sign where couplings compete.", "A coupling's neighbours are the number of such pairs that an atom of its first site has, on average.", "The values leave out spin–orbit coupling.", "The remaining notes are on the crystal's structure and ground state.", "r²SCAN can give a metal moments that are too large, or that the real one lacks, and can choose the wrong order."], "caution": "Some of these results are doubtful; see the notes after them.", "structure": {"cell": {"a": 3.031, "c": 6.066}, "sites": [["V", "2g", 0, 0, 0.2534], ["W", "1c", 0.5, 0.5, 0], ["Mn", "1d", 0.5, 0.5, 0.5]], "relaxed_in": "r²SCAN", "starting_structure": "a calculated one from the Alexandria database"}, "values": {"neel_temperature_K": 1600, "mean_field_temperature_K": 2240, "curie_weiss_temperature_K": -2870, "model_keeps_the_order": true, "magnon_bandwidth_meV": 808, "fastest_magnon_speed_km_per_s": 210, "slowest_magnon_speed_km_per_s": 140, "mean_spins_with_what_they_induce_μB": {"V": 1.16, "Mn": 2.5}, "chief_couplings": [{"pair": "V–Mn", "distance_Å": 2.61, "neighbours": 4, "spins": "opposed", "J_meV": -99.2}, {"pair": "V–Mn", "distance_Å": 5.02, "neighbours": 8, "spins": "opposed", "J_meV": -6.7}, {"pair": "V–Mn", "distance_Å": 5.05, "neighbours": 4, "spins": "parallel", "J_meV": -4.0}, {"pair": "V–V", "distance_Å": 2.99, "neighbours": 1, "spins": "parallel", "J_meV": -12.4}, {"pair": "V–V", "distance_Å": 3.03, "neighbours": 4, "spins": "parallel", "J_meV": 1.8}, {"pair": "V–V", "distance_Å": 3.07, "neighbours": 1, "spins": "opposed", "J_meV": -22.1}, {"pair": "Mn–Mn", "distance_Å": 3.03, "neighbours": 4, "spins": "parallel", "J_meV": -10.9}, {"pair": "Mn–Mn", "distance_Å": 4.29, "neighbours": 4, "spins": "parallel", "J_meV": -23.7}, {"pair": "Mn–Mn", "distance_Å": 6.06, "neighbours": 4, "spins": "parallel", "J_meV": 5.7}, {"pair": "Mn–Mn", "distance_Å": 6.06, "neighbours": 2, "spins": "opposed", "J_meV": -1.0}]}, "ground_state": {"method": "r²SCAN", "program": "dft", "energy_above_hull_meV_per_atom": 49, "magnetic_order": "antiferromagnetic"}, "notes_on_the_results": {"notes": ["In this calculation it is a metal.", "All of one atom's couplings add up to: V +460, Mn +765 meV. In such a sum each counts as positive where it favours this order. The model fades them out between 12 and 24 Å, and each sum is of the faded ones, though the chief couplings are given whole. In the model, parallel spins lie 649 meV per spin above this order, with the structure held.", "In the model this order is stable against every small turn, so no spiral, canting or other order lies lower.", "Pairs with the small moments of V carry 91% of the couplings. Such moments change their size as they turn, which the model leaves out, so the temperatures are rough.", "The magnons are from linear spin-wave theory without anisotropy. The higher magnons would be broadened by the electrons' spin flips.", "The response is on a k-mesh of 784 points, with a smearing of 0.1 eV.", "A metal's distant couplings converge slowly. In our test on 142 metals of up to 16 atoms, by the force theorem, a k-mesh 1.5 times as fine, with the couplings faded out by 36 Å, changed the mean-field temperature by a median 1%. It changed those stiffnesses and magnon speeds that we would give as values by a median 3%, and one in ten by over 14%, and it reversed the order's stability against small turns in 9 of the metals."]}, "run_times": {"this_property": ["r²SCAN single point (8 atoms, 243 k-points, spin-polarised, light settings): 13 s on 4 vCPUs (AMD EPYC).", "r²SCAN single point with exchange couplings (8 atoms, 784 k-points, spin-polarised): 6.1 min on 8 vCPUs (Intel Xeon).", "UppASD, classical Heisenberg Monte Carlo temperature scan with the model's ground state and spin waves (6 spins and 9,250 couplings per cell, supercells of some thousands of spins): 22 min on 4 vCPUs (AMD EPYC).", "Together these used 2.3 vCPU-hours."]}}